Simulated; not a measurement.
{"formula": "Ba2ZnGe3", "space_group": "P6_3/mmc", "property": "electric field gradients and quadrupole couplings", "method": {"name": "r²SCAN", "program": "dft", "known_error": "In our tests on 74 crystals, 83 quadrupole couplings of various elements lay typically 10% from the measured ones, and within 25% four times in five, though small ones can be far off."}, "notes": ["The gradients are for atoms at rest. Vzz is the tensor's principal value of largest size. A coupling is the size of eQVzz/h, for the isotope's tabulated quadrupole moment Q (Stone, IAEA, INDC(NDS)-0833, 2021). A site's number counts its element's sites in the structure's order."], "caution": "Some of these results are doubtful; see the notes after them.", "structure": {"cell": {"a": 4.36, "c": 20.239}, "sites": [["Ba", "4e", 0, 0, 0.1286], ["Zn", "2c", "1/3", "2/3", 0.25], ["Ge", "2d", "1/3", "2/3", 0.75], ["Ge", "4f", "1/3", "2/3", 0.0222]], "relaxed_in": "r²SCAN", "starting_structure": "a calculated one, made by putting other elements into a structure from the Materials Project or the Crystallography Open Database and relaxing it with the learned potential PET-OMat"}, "values": {"sites": {"Ba": {"Vzz_1e21_V_per_m2": -1.37, "asymmetry": 0.0, "isotope": "137Ba", "quadrupole_coupling_size_MHz": 7.83, "highest_NQR_line_MHz": 3.92}, "Zn": {"Vzz_1e21_V_per_m2": 10.9, "asymmetry": 0.0, "Vzz_axis": "along c", "isotope": "67Zn", "quadrupole_coupling_size_MHz": 32.1, "highest_NQR_line_MHz": 9.63}, "Ge1": {"Vzz_1e21_V_per_m2": -3.07, "asymmetry": 0.0, "isotope": "73Ge", "quadrupole_coupling_size_MHz": 14.5, "highest_NQR_line_MHz": 2.42}, "Ge2": {"Vzz_1e21_V_per_m2": -8.2, "asymmetry": 0.0, "isotope": "73Ge", "quadrupole_coupling_size_MHz": 38.9, "highest_NQR_line_MHz": 6.48}}}, "ground_state": {"method": "r²SCAN", "program": "dft", "energy_above_hull_meV_per_atom": 18, "magnetic_order": "none"}, "notes_on_the_results": {"notes": ["At Ba, Ge1 and Ge2, a coarser mesh of k-points may change the gradient by up to a quarter, or by 0.04 × 10²¹ V/m² where it is small."]}, "run_times": {"this_property": ["r²SCAN single point with electric field gradients (12 atoms, 900 k-points): 14 s on 16 vCPUs (AMD EPYC).", "r²SCAN single point with electric field gradients (12 atoms, 432 k-points): 29 s on 4 vCPUs (AMD EPYC).", "Together these used 5.7 vCPU-minutes."]}}